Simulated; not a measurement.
{"formula": "Ti2Ge3Si", "space_group": "C222_1", "property": "electric field gradients and quadrupole couplings", "method": {"name": "r²SCAN", "program": "dft", "known_error": "In our tests on 74 crystals, 83 quadrupole couplings of various elements lay typically 10% from the measured ones, and within 25% four times in five, though small ones can be far off."}, "notes": ["The gradients are for atoms at rest. Vzz is the tensor's principal value of largest size. A coupling is the size of eQVzz/h, for the isotope's tabulated quadrupole moment Q (Stone, IAEA, INDC(NDS)-0833, 2021). A site's number counts its element's sites in the structure's order."], "caution": "Some of these results are doubtful; see the notes after them.", "values": {"sites": {"Ti1": {"Vzz_1e21_V_per_m2": -1.88, "asymmetry": 0.68, "Vzz_axis": "along c", "isotope": "49Ti", "quadrupole_coupling_size_MHz": 11.2, "highest_NQR_line_MHz": 2.29}, "Ti2": {"Vzz_1e21_V_per_m2": -1.39, "asymmetry": 0.72, "Vzz_axis": "along c", "isotope": "49Ti", "quadrupole_coupling_size_MHz": 8.28, "highest_NQR_line_MHz": 1.68}, "Ge1": {"Vzz_1e21_V_per_m2": -10.0, "asymmetry": 0.45, "isotope": "73Ge", "quadrupole_coupling_size_MHz": 47.5, "highest_NQR_line_MHz": 7.79}, "Ge2": {"Vzz_1e21_V_per_m2": -9.91, "asymmetry": 0.4, "isotope": "73Ge", "quadrupole_coupling_size_MHz": 47.0, "highest_NQR_line_MHz": 7.72}, "Si": {"Vzz_1e21_V_per_m2": -3.87, "asymmetry": 0.41}}}, "structure": {"cell": {"a": 4.967, "b": 8.526, "c": 8.701}, "sites": [["Ti", "4a", 0.2468, 0, 0], ["Ti", "4b", 0, 0.2484, 0.25], ["Ge", "4b", 0, 0.5824, 0.25], ["Ge", "8c", 0.2443, 0.1661, 0.5032], ["Si", "4b", 0, 0.9156, 0.25]], "relaxed_in": "r²SCAN", "starting_structure": "an ordered model of a disordered alloy, made by putting other elements into a structure from the Materials Project or the Crystallography Open Database and relaxing it with the learned potential PET-OMat"}, "ground_state": {"method": "r²SCAN", "program": "dft", "energy_above_hull_meV_per_atom": 77, "magnetic_order": "none"}, "notes_on_the_results": {"notes": ["At Ge1, Ge2 and Si, a coarser mesh of k-points may change the gradient by up to a quarter, or by 0.04 × 10²¹ V/m² where it is small."]}, "run_times": {"this_property": ["r²SCAN single point with electric field gradients, 2 runs (12 atoms): 11 s (500 k-points) and 18 s (1,080 k-points) on 16 vCPUs (AMD EPYC)."]}}